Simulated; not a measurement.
{"formula": "Pb2CoPuO6", "space_group": "C2/m", "property": "refractive index and optical absorption", "method": {"name": "r²SCAN+U by independent particles, moved to HSE06's gap, without excitons, local fields, phonons or spin–orbit coupling", "program": "dft", "known_error": "We have no test on magnets, and in our tests on 54 other crystals with direct gaps over 1.2 eV, it missed the refractive index measured below the gap by 3% on average."}, "notes": ["Spin–orbit coupling, which is left out, splits a partly filled f shell, and may change the gap and this spectrum markedly.", "The onsets share the error of HSE06's gap. We have no test on such magnets, and in our tests on four magnetic dioxides of actinides HSE06 missed the measured gap by 0.3 eV on average.", "Coordinates of k are in the reciprocal axes of the conventional cell.", "The remaining notes are on the crystal's structure and ground state.", "A partly filled 5f shell has several states in r²SCAN, and a calculation can end in one that is up to 0.1 eV per atom above the lowest, with another gap and another ranking of the magnetic orders.", "r²SCAN puts the filled 5f levels of plutonium too high and the empty ones too low, so the real gap may be much wider than r²SCAN's, as it was by 1.5 to 2 eV in our tests of three dioxides.", "r²SCAN+U can choose the wrong magnetic order, or give one to a crystal that really has none."], "caution": "Some of these results are doubtful; see the notes after them.", "values": {"refractive_index_at_long_wavelengths": 2.55, "electronic_permittivity": 6.49, "refractive_index_at_589_nm": 2.9, "refractive_index_at_589_nm_by_polarisation": {"at 9° from a": 2.83, "along b": 2.91, "nearly perpendicular to the ab plane": 2.97}, "birefringence_at_long_wavelengths": 0.1, "birefringence_at_589_nm": 0.138, "abbe_number": null, "onset_of_direct_absorption_at_1_per_μm_eV": 2.04, "onset_above_band_gap_eV": 0.27, "onset_of_direct_absorption_at_10_per_μm_eV": 2.64, "direct_absorption_at_589_nm_per_μm": 3.8, "efficiency_of_an_ideal_solar_cell_0.5_μm_thick_by_direct_absorption_percent": 18.6}, "structure": {"cell": {"a": 9.872, "b": 5.806, "c": 5.988, "beta": 125.38}, "sites": [["Pb", "4i", 0.2554, 0, 0.7971], ["Co", "2a", 0, 0, 0], ["Pu", "2d", 0, 0.5, 0.5], ["O", "4i", 0.2653, 0, 0.331], ["O", "8j", 0.0527, 0.2462, 0.8077]], "relaxed_in": "r²SCAN+U (U = 2.3 eV on Co)", "starting_structure": "a calculated one from the Alexandria database"}, "ground_state": {"method": "r²SCAN+U", "program": "dft", "energy_above_hull_meV_per_atom": 99, "magnetic_order": "ferromagnetic"}, "notes_on_the_results": {"notes": ["Every transition is moved up by 1.07 eV, which makes the least direct gap 1.95 eV, as in HSE06. The band gap in HSE06 is 1.76 eV, and without a phonon or the flip of a spin nothing is absorbed between the two.", "The transition across r²SCAN+U's least direct gap, at the zone-boundary point k = (1, 0, −0.5), is forbidden or nearly so: its Kane energy 2|p|²/m is under 0.01 eV. No transition at that point up to 3.0 eV higher has a mean Kane energy of 1 eV.", "The polarisations' onsets lie close together: their spread, from where one reaches 1 per μm to where all do, is 0.01 eV.", "Up to 9 eV, the mean ε₂, smoothed by 0.1 eV, has peaks of 4.4 at 3.5 eV, 5.9 at 5.4 eV and 7.1 at 7.0 eV.", "Light of 589 nm lies above the direct gap, so the index there is the real part of a complex one, which we haven't tested and which can change fast with the wavelength. The mean index rises by 0.1490 from 656 to 486 nm, for an Abbe number of 12.7, which doesn't count, since the crystal absorbs at or near those wavelengths.", "Sunlight (AM1.5G) offers 20.6 mA/cm² above the band gap of 1.76 eV, of which a film 500 nm thick on a mirror, with no reflection at its front, absorbs 13.9 by direct transitions. With only the radiative loss of a perfect absorber with that gap, a film's efficiency would be 18.6%. That is as uncertain as the absorption near the edge.", "The shift exceeds the gap that it corrects, so the strength of the absorption near the edge is uncertain. Where that absorption is strong, the index is uncertain too, even at long wavelengths. In a magnet one shift for all transitions is crude, and those within an ion's own shell, which colour many such crystals, are missing. With Pb and Pu, spin–orbit coupling could lower the edge by anything from almost nothing to about 1.2 eV, and no value from this spectrum is corrected for that. If p, d or f levels of Pb and Pu form a band edge, spin–orbit coupling mixes them, which can brighten a weak or forbidden transition, though not one that parity forbids. r²SCAN+U misplaces the f levels of Pu, so the transitions from or to them are unreliable.", "The remaining notes are on the crystal's structure and ground state.", "The ground state's moments on plutonium are the spins alone, without the orbital moments that spin–orbit coupling brings. The real moments on plutonium, and their order, may be quite different, or they may vanish."]}, "run_times": {"this_property": ["HSE06 single point with band energies, 2 runs (10 atoms, 60 k-points, bands at 5 k-points, spin-polarised): 5.3 to 6.4 min each on 16 vCPUs (Intel Xeon).", "PBEsol+U single point, 2 runs (10 atoms, 16 k-points, spin-polarised): 12 to 68 s each on 4 vCPUs (Intel Xeon).", "PBEsol+U search for the lowest filling of the orbitals (10 atoms, 16 k-points, spin-polarised, light settings): 95 s on 4 vCPUs (Intel Xeon).", "r²SCAN+U single point with independent-particle optics, 2 runs (10 atoms, 384 k-points, spin-polarised): 1.7 min (1 k-point for the optics, 31 empty bands) and 7.8 min (48 empty bands, k·p interpolation between the k-points) on 16 vCPUs (Intel Xeon).", "Together these used 5.9 vCPU-hours."]}}